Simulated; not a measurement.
{"formula": "TbTiGe", "space_group": "I4/mmm", "property": "plasma frequency and Fermi velocity", "method": {"name": "r²SCAN", "program": "Our DFT code and BoltzTraP2 26.3.1", "known_error": "In our tests on 28 metals, its plasma frequencies missed the measured ones by 13% in the median and were mostly too high, most of all in the magnets Fe and FeSn, at 1.7 and 2.6 times the measured."}, "notes": ["BoltzTraP2 interpolated the bands from 161 irreducible k-points. The sums over the Fermi surface are at 300 K, without spin–orbit coupling. The plasma frequency is Drude's, unscreened. All electrons are taken to have one mean free path λ, which isn't calculated. Correlations that make electrons heavier are left out.", "These are the figures of the magnetic order that is given, and can change much with that order.", "The remaining notes are on the crystal's structure and ground state.", "Tb is calculated as trivalent, with its 4f electrons held in the core, so their moment and levels are left out. Its PAW file is pslibrary's, regenerated with an added f projector that was set by agreement with VASP.", "r²SCAN can give a metal moments that are too large, or that the real one lacks, and can choose the wrong order."], "structure": {"cell": {"a": 4.062, "c": 15.448}, "sites": [["Tb", "4e", 0, 0, 0.1744], ["Ti", "4c", 0, 0.5, 0], ["Ge", "4e", 0, 0, 0.3779]], "relaxed_in": "r²SCAN", "starting_structure": "a calculated one from the Materials Project"}, "values": {"plasma_frequency_eV": 2.58, "rms_fermi_velocity_1e5_m_per_s": 3.45, "resistivity_times_mean_free_path_1e-16_ohm_m2": 27.7, "lowest_plasma_frequency_eV": 1.82, "highest_plasma_frequency_eV": 2.89, "resistivity_times_mean_free_path_along_best_axis_1e-16_ohm_m2": 22.2, "resistivity_times_mean_free_path_along_worst_axis_1e-16_ohm_m2": 55.7, "spin_polarisation_of_current_percent": 57}, "ground_state": {"method": "r²SCAN", "program": "our DFT code", "energy_above_hull_meV_per_atom": 0, "magnetic_order_without_4f_moments": "ferromagnetic"}, "notes_on_the_results": {"notes": ["The plasma frequency is 2.89 eV in the ab plane and 1.82 along c, with a root mean square of 2.58.", "The resistivity times λ is 22.2 × 10⁻¹⁶ Ω m² in the ab plane and 55.7 along c, with a harmonic mean of 27.7.", "The mean plasma frequency is 2.29 eV for the majority spin and 1.20 eV for the minority spin, which add in squares. In these sums the two spins have 0.31 and 0.14 states per eV and atom, with root-mean-square velocities of 3.69 and 2.87 × 10⁵ m/s. With one relaxation time, the current's spin polarisation is 57%, in favour of the majority spin."]}, "run_times": {"this_property": ["Our DFT code, r²SCAN single point with band energies, 3 runs (6 atoms, 800 k-points, spin-polarised): from 13 s (bands at 65 k-points) to 23 s (bands at 320 k-points) on 16 vCPUs (AMD EPYC), summing to 51 s.", "BoltzTraP2, band interpolation and Boltzmann transport, 2 runs (6 atoms, 10 bands): 4 s (65 irreducible k-points) and 5 s (161 irreducible k-points) on 4 vCPUs (AMD EPYC).", "Together these used 14 vCPU-minutes."]}}